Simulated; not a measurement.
{"formula": "Y2ZrGa9", "space_group": "P4/mmm", "property": "orbital make-up of the electronic states", "method": {"name": "r²SCAN, with Löwdin's projections of the states", "program": "our DFT code", "known_error": "In our tests on 61 crystals, our DFT code and VASP agreed within 0.05 eV on a centre and 1 point on a share nine times in ten, but another choice of orbitals often changes a share by 10 to 60% of itself, and typically moves a centre by 0.1 eV, or by 0.3 for an early metal's d and 0.7 for a metal's p."}, "notes": ["Our DFT code projects the states on free atoms' orbitals, made orthogonal by Löwdin's method, and our own script averages over energy, so counts and shares are approximate.", "A shell's centre is the mean energy of the middle 80% of its filled states, over all its element's atoms, and its marks are the means around their 10% and 90% points. Its count includes its share of the bonds, so a formally empty shell has one too.", "Energies are from the Fermi level, and states are counted down to −17 eV. A shell may have gaps between its marks, so its centre is a mean and needn't be a level. Weight in a distant band can pull a mark far out, and the centre too.", "Densities of states are of both spins, and are converged to about 5%, except beside narrow peaks and in dips. Those at the Fermi level are averaged over about 0.1 eV, so beside a steep edge they take in its tail.", "The rest of the states lies in shells that aren't named, such as most elements' outer s, or in no orbital, as between the atoms. Most metals' empty p shells aren't projected on, so their neighbours' counts and shares take in part of that weight.", "The d shell of Y is wide enough to take in part of the neighbours' states, so its weight in the filled states and at the Fermi level can be too high."], "structure": {"cell": {"a": 4.194, "c": 12.553}, "sites": [["Y", "2g", 0, 0, 0.3279], ["Zr", "1a", 0, 0, 0], ["Ga", "1c", 0.5, 0.5, 0], ["Ga", "2e", 0, 0.5, 0.5], ["Ga", "2h", 0.5, 0.5, 0.332], ["Ga", "4i", 0, 0.5, 0.1598]], "relaxed_in": "r²SCAN", "starting_structure": "a calculated one from the Alexandria database"}, "values": {"filled_shells": {"Y 4d": {"electrons_per_atom": 2.5, "centre_eV": -2.78, "lower_mark_eV": -6.8, "upper_mark_eV": -0.6}, "Zr 4d": {"electrons_per_atom": 3.2, "centre_eV": -2.65, "lower_mark_eV": -6.5, "upper_mark_eV": -0.6}, "Ga 4s": {"electrons_per_atom": 1.1, "centre_eV": -6.27, "lower_mark_eV": -9.5, "upper_mark_eV": -2.1}, "Ga 4p": {"electrons_per_atom": 1.9, "centre_eV": -3.53, "lower_mark_eV": -8.2, "upper_mark_eV": -0.9}}, "states_at_the_fermi_level_per_eV_per_atom": 0.33, "mean_states_per_eV_per_atom_in_ranges_from_the_fermi_level": {"−1.5 to 0 eV": 0.35, "−0.3 to 0 eV": 0.4, "0 to 0.3 eV": 0.28, "0 to 1.5 eV": 0.38}, "shares_at_the_fermi_level_percent": {"Ga 4p": 46, "Y 4d": 18, "Ga 4s": 18, "Zr 4d": 14, "the rest": 4}, "states_at_the_fermi_level_per_eV_per_atom_of_its_element": {"Y 4d": 0.36, "Zr 4d": 0.56, "Ga 4s": 0.079, "Ga 4p": 0.21}}, "ground_state": {"method": "r²SCAN", "program": "our DFT code", "energy_above_hull_meV_per_atom": 45, "magnetic_order": "none"}, "notes_on_the_results": {"notes": ["Within 1.5 eV of the Fermi level the density of states, per eV and atom and averaged over about 0.1 eV, is highest (0.52) at the lower end of that range. Within 1.5 eV of the Fermi level it is lowest (0.26) at +0.10 eV."]}, "run_times": {"this_property": ["Our DFT code, r²SCAN single point with density of states (12 atoms, 243 k-points, 1,536-point k-mesh for the density of states): 21 s on 16 vCPUs (AMD EPYC)."]}}